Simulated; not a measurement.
{"formula": "NbFeP2", "space_group": "Pnma", "property": "plasma frequency and Fermi velocity", "method": {"name": "r²SCAN", "program": "The DFT code and BoltzTraP2 26.3.1", "known_error": "In our tests on 28 metals, its plasma frequencies missed the measured ones by 13% in the median and were mostly too high, most of all in the magnets Fe and FeSn, at 1.7 and 2.6 times the measured."}, "notes": ["BoltzTraP2 interpolated the bands from 411 irreducible k-points. The sums over the Fermi surface are at 300 K, without spin–orbit coupling. The plasma frequency is Drude's, unscreened. All electrons are taken to have one mean free path λ, which isn't calculated. Correlations that make electrons heavier are left out.", "These are the figures of the magnetic order that is given, and can change much with that order.", "The remaining notes are on the crystal's structure and ground state.", "r²SCAN puts the magnetic metals Cr, Fe and Co too low in energy beside many of their compounds, so one that has been made can seem unstable, most of all where that element is among its competing phases.", "r²SCAN can give a metal moments that are too large, or that the real one lacks, and can choose the wrong order."], "structure": {"cell": {"a": 5.497, "b": 3.3, "c": 12.308}, "sites": [["Nb", "4c", 0.0109, 0.25, 0.1701], ["Fe", "4c", 0.0122, 0.25, 0.4176], ["P", "4c", 0.1448, 0.25, 0.6918], ["P", "4c", 0.1981, 0.25, 0.9622]], "relaxed_in": "r²SCAN", "starting_structure": "a calculated one from the Alexandria database"}, "values": {"plasma_frequency_eV": 2.53, "rms_fermi_velocity_1e5_m_per_s": 2.72, "resistivity_times_mean_free_path_1e-16_ohm_m2": 23.8, "lowest_plasma_frequency_eV": 2.12, "highest_plasma_frequency_eV": 2.74, "resistivity_times_mean_free_path_along_best_axis_1e-16_ohm_m2": 18.8, "resistivity_times_mean_free_path_along_worst_axis_1e-16_ohm_m2": 33.4, "spin_polarisation_of_current_percent": 10}, "ground_state": {"method": "r²SCAN", "program": "dft", "energy_above_hull_meV_per_atom": 80, "magnetic_order": "ferromagnetic"}, "notes_on_the_results": {"notes": ["The plasma frequency is 2.74 eV along a, 2.67 along b and 2.12 along c, with a root mean square of 2.53.", "The resistivity times λ is 18.8 × 10⁻¹⁶ Ω m² along a, 23.2 along b and 33.4 along c, with a harmonic mean of 23.8.", "The mean plasma frequency is 1.87 eV for the majority spin and 1.69 eV for the minority spin, which add in squares. In these sums the two spins have 0.15 and 0.31 states per eV and atom, with root-mean-square velocities of 3.58 and 2.21 × 10⁵ m/s. With one relaxation time, the current's spin polarisation is 10%, in favour of the majority spin."]}, "run_times": {"this_property": ["r²SCAN single point with band energies, 5 runs (16 atoms, 384 k-points, spin-polarised): from 37 s (bands at 175 k-points) to 54 s (bands at 320 k-points) on 16 vCPUs, summing to 3.8 min.", "BoltzTraP2, band interpolation and Boltzmann transport, 3 runs (16 atoms): from 5 s (17 bands, 72 irreducible k-points) to 5 s (18 bands, 411 irreducible k-points) on 4 vCPUs (AMD EPYC), summing to 15 s.", "Together these used 62 vCPU-minutes."]}}